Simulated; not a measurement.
{"formula": "HfNi7As2", "space_group": "I4/mmm", "property": "optical response and colour of a metal", "method": {"name": "r²SCAN", "program": "dft", "known_error": "In our tests on 21 metals, its reflectance near 633 nm missed the measured one by 4 percentage points in the median, but by 19 to 28 in copper, TiN and AuAl₂, and in an earlier test by 38 in VN."}, "notes": ["The spectrum is that of independent particles, without local fields or spin–orbit coupling. The free electrons' damping isn't calculated, but taken as 0.1 eV. The transitions between bands are smeared by 0.1 eV, and their lifetimes, which would smooth peaks and dips, are left out.", "A reflectance is a flat surface's at normal incidence, and the colour is that of its mirror reflection in daylight. They and ε are means over polarisations. The film is free-standing and has that mean ε, and the sunlight is AM1.5G. The sphere is far smaller than the wavelength, and a value for a range is a mean over photon energy.", "These are the figures of the magnetic order that is given, and can change much with that order. The plasma energy and colour can be far off if the moments are false.", "The lowest plasmon is taken as the first energy at which ε₁ rises through zero with an ε₂ under 2, or under 5 if that zero is sharp. The strongest peak of energy loss can lie far higher. Over 8 eV ε₁ often grazes zero, so the plasmon can be many eV wide, and another zero could have counted. Its energy hasn't been tested against measurement."], "caution": "The crystal's structure or ground state is in some doubt; see the notes after the results.", "values": {"unscreened_plasma_energy_of_free_electrons_eV": 3.38, "least_unscreened_plasma_energy_over_polarisations_eV": 2.94, "polarisation_of_plasmon_and_onset": "across c", "lowest_plasmon_eV": 17.58, "interband_onset_eV": null, "reflectance_percent": {"450 nm": 54, "550 nm": 58, "633 nm": 61, "650 nm": 62}, "permittivity_at_633_nm": {"ε1": -5.2, "ε2": 26}, "interband_ε2": {"0.5 eV": 30, "0.75 eV": 39, "1 eV": 29, "1.25 eV": 31, "1.5 eV": 41, "2 eV": 25, "3 eV": 13, "5 eV": 7.1}, "plasmonic_quality_−ε1/ε2_at_633_nm": 0.2, "colour_CIELAB": {"L*": 81, "a*": 0, "b*": 4, "C*": 4}, "sunlight_absorbed_by_an_opaque_piece_percent": 41, "daylight_through_a_10_nm_film_percent": 20, "width_of_hyperbolic_range_eV": 0.0, "absorption_of_a_small_sphere_in_water_um2_per_um3": {"400 to 700 nm": 15, "700 to 1350 nm": 3.9}, "mean_interband_ε2_from_800_to_2500_nm": 34}, "structure": {"cell": {"a": 3.707, "c": 18.946}, "sites": [["Hf", "2a", 0, 0, 0], ["Ni", "2b", 0, 0, 0.5], ["Ni", "4d", 0, 0.5, 0.25], ["Ni", "8g", 0, 0.5, 0.0981], ["As", "4e", 0, 0, 0.3259]], "relaxed_in": "r²SCAN", "starting_structure": "a calculated one from the Alexandria database"}, "ground_state": {"method": "r²SCAN", "program": "dft", "energy_above_hull_meV_per_atom": 47, "magnetic_order": "ferromagnetic", "kind_of_order_is_decided_in_this_method": false}, "notes_on_the_results": {"notes": ["The free electrons' plasma energy is 3.38 eV (3.6 across c and 2.9 along c). The plasmon is given for light polarised across c, where the crystal conducts best. That polarisation's ε₁ first rises through zero at 0.63 eV, but with an ε₂ of 39 that is too damped to count as a plasmon. The lowest zero that is sharp, or has little loss, is the plasmon at 17.58 eV.", "Up to 8 eV, the mean ε₂ of the transitions between bands has a local peak of 41 at 1.5 eV. For light polarised across c, the ε₂ of the transitions between bands is already over 1 at 0.3 eV, the lowest energy that is looked at, so no onset is given. A clear window, in which it stays under 1 just above the plasmon, is looked for only where the plasmon lies under 5 eV.", "At 633 nm, by axis, ε is 0.42 + 24i across c and −16 + 31i along c. Depending on the polarisation, it reflects 56% across c and 71% along c, a contrast of 15 points.", "The absorption of a small sphere of it in water has no strong, clear peak between 0.5 and 5 eV, but rises to 73 μm² per μm³ by 5 eV. The sphere's plasmon needs ε₁ near −3.5 and a small ε₂.", "From 1.55 eV to 2.37 eV, ε₁ is negative for one polarisation and positive for another, and that is the widest of several such stretches. But to count as hyperbolic it has to be larger in size than ε₂ in both, and no such range is 0.05 eV wide. Within that stretch it comes nearest at 1.67 eV, where ε is 7.7 + 28i across c and −15 + 54i along c.", "The remaining notes are on the crystal's structure and ground state.", "The magnetic order is undecided, since the lowest states are too close to rank with confidence. DFT often gives a metal weak moments that the real one lacks, so this one's may not be real."]}, "run_times": {"this_property": ["r²SCAN single point with independent-particle optics (10 atoms, 784 k-points, 392-point k-mesh for the optics, 175 bands, k·p interpolation between the k-points, spin-polarised): 74 s on 16 vCPUs (AMD EPYC)."]}}